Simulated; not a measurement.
{"formula": "La2ZnAl7", "space_group": "P-4m2", "property": "plasma frequency and Fermi velocity", "method": {"name": "r²SCAN", "program": "The DFT code and BoltzTraP2 26.3.1", "known_error": "In our tests on 28 metals, its plasma frequencies missed the measured ones by 13% in the median and were mostly too high, most of all in the magnets Fe and FeSn, at 1.7 and 2.6 times the measured."}, "notes": ["BoltzTraP2 interpolated the bands from 1632 irreducible k-points. The sums over the Fermi surface are at 300 K, without spin–orbit coupling. The plasma frequency is Drude's, unscreened. All electrons are taken to have one mean free path λ, which isn't calculated. Correlations that make electrons heavier are left out."], "values": {"plasma_frequency_eV": 4.36, "rms_fermi_velocity_1e5_m_per_s": 5.74, "resistivity_times_mean_free_path_1e-16_ohm_m2": 16.2, "lowest_plasma_frequency_eV": 4.3, "highest_plasma_frequency_eV": 4.48, "resistivity_times_mean_free_path_along_best_axis_1e-16_ohm_m2": 14.5, "resistivity_times_mean_free_path_along_worst_axis_1e-16_ohm_m2": 17.2}, "structure": {"cell": {"a": 4.359, "c": 11.023}, "sites": [["La", "2g", 0, 0.5, 0.2485], ["Zn", "1a", 0, 0, 0], ["Al", "1b", 0.5, 0.5, 0], ["Al", "1c", 0.5, 0.5, 0.5], ["Al", "1d", 0, 0, 0.5], ["Al", "2g", 0, 0.5, 0.6372], ["Al", "2g", 0, 0.5, 0.8691]], "relaxed_in": "r²SCAN", "starting_structure": "a calculated one from the Alexandria database"}, "ground_state": {"method": "r²SCAN", "program": "dft", "energy_above_hull_meV_per_atom": 27, "magnetic_order": "none"}, "notes_on_the_results": {"notes": ["The plasma frequency is 4.30 eV in the ab plane and 4.48 along c, with a root mean square of 4.36. On their own k-mesh, these sums have 0.46 states per eV and atom at the Fermi level.", "The resistivity times λ is 17.2 × 10⁻¹⁶ Ω m² in the ab plane and 14.5 along c, with a harmonic mean of 16.2.", "The remaining notes are on the crystal's structure and ground state.", "Another structure of this formula, one built by analogy with a form of La₂CuAl₇, in space group P4mm, lies 23 meV per atom below the crystal."]}, "run_times": {"this_property": ["r²SCAN single point with band energies (10 atoms, 256 k-points, bands at 50 k-points): 23 s on 4 vCPUs (AMD EPYC).", "r²SCAN single point with band energies, 8 runs (10 atoms, 256 k-points): from 5 s (bands at 105 k-points) to 35 s (bands at 1,632 k-points) on 16 vCPUs (AMD EPYC), summing to 2.1 min.", "BoltzTraP2, band interpolation and Boltzmann transport, 5 runs (10 atoms, 5 bands): from 5 s (50 irreducible k-points) to 29 s (1,632 irreducible k-points) on 4 vCPUs (AMD EPYC), summing to 59 s.", "Together these used 39 vCPU-minutes."]}}